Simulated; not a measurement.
{"formula": "SrAu6Ge2", "space_group": "P4/mmm", "property": "relaxed structure and formation energy", "method": {"name": "r²SCAN", "program": "dft", "known_error": "On alloys and other crystals with few anions or none in our tests, it missed measured formation enthalpies by 0.05 eV per atom and volumes by 1.5% on average. Its competing phases and elements may have used any of our builds. Put on one zero, their energies agreed within 0.13 meV per atom in nine of ten, but about one magnetic run in fifty ended in another state."}, "notes": ["A learned potential took the relaxation's first steps, and DFT finished it. No distortion of lower symmetry was looked for, except any that an order of spins or orbitals brings, so the crystal may be unstable against one.", "The values with spin–orbit coupling rest on a further run, with no atom moved. All the others leave it out.", "The hull is built from a list of measured and predicted phases of these elements, in the same method. Most of those were relaxed by a learned potential and then loosely by DFT, which in a few left the potential's cell as it was.", "In our tests the cohesive energies of 22 transition metals missed by 0.4 eV per atom on average, and a compound carries its elements' errors in proportion.", "The states at the Fermi level are averaged over about 0.1 eV.", "A label such as Au1 counts that element's sites, in the structure's order.", "The formation energy is relative to fcc Sr (ferromagnetic in r²SCAN, unlike the real metal; the moments lower that metal by about 8 meV per Sr atom), fcc Au and diamond Ge.", "Our list of phases has no other structure of this formula, so none was compared."], "structure": {"cell": {"a": 4.594, "c": 8.445}, "sites": [["Sr", "1a", 0, 0, 0], ["Au", "1b", 0, 0, 0.5], ["Au", "1d", 0.5, 0.5, 0.5], ["Au", "4i", 0, 0.5, 0.2907], ["Ge", "2h", 0.5, 0.5, 0.1509]], "relaxed_in": "r²SCAN", "before_relaxation": {"source": "a guess, made by putting other elements into a known structure and scaling its cell", "space_group": "P4/mmm", "cell": {"a": 4.548, "c": 8.93}, "sites": [["Sr", "1a", 0, 0, 0], ["Au", "1b", 0, 0, 0.5], ["Au", "1d", 0.5, 0.5, 0.5], ["Au", "4i", 0, 0.5, 0.2964], ["Ge", "2h", 0.5, 0.5, 0.1413]]}}, "values": {"formation_energy_eV_per_atom": -0.285, "energy_above_hull_meV_per_atom": 37, "cohesive_energy_eV_per_atom": 3.63, "band_gap_eV": 0.0, "states_at_fermi_level_per_eV_per_atom": 0.28, "unenhanced_sommerfeld_coefficient_mJ_per_K2_per_mol_of_atoms": 0.65, "density_g_per_cm3": 13.18, "volume_Å3_per_atom": 19.8, "magnetic_order": "none", "formation_energy_with_spin_orbit_eV_per_atom": -0.282, "band_gap_with_spin_orbit_eV": 0.0, "states_at_fermi_level_with_spin_orbit_per_eV_per_atom": 0.28, "dimensions_of_bonding": 3, "is_polar": false, "nearest_neighbours_Å": {"Ge–Ge": 2.55, "Au–Ge": 2.58, "Au–Au": 2.9, "Sr–Au": 3.36}, "neighbours": {"Sr": "8 Au at 3.36 Å and 8 Ge at 3.49 Å", "Au1": "12 Au (8 at 2.90 and 4 at 3.25 Å) [distorted cuboctahedron]", "Au2": "12 Au (8 at 2.90 and 4 at 3.25 Å) and 2 Ge at 2.95 Å", "Au3": "2 Ge at 2.58 Å (126° apart), 8 Au (4 at 2.90 and 4 at 3.25 Å) and 2 Sr at 3.36 Å", "Ge": "1 Ge at 2.55 Å, 5 Au (4 at 2.58 and 1 at 2.95 Å) and 4 Sr at 3.49 Å"}, "lowest_mixture_of_other_formulas": [{"formula": "SrAu5", "space_group": "P6/mmm", "share_of_atoms": 0.667, "formation_energy_eV_per_atom": -0.482, "structure_is_from": "the Materials Project"}, {"formula": "Ge", "share_of_atoms": 0.222}, {"formula": "Au", "share_of_atoms": 0.111}], "energy_above_that_mixture_meV_per_atom": 37}, "notes_on_the_results": {"notes": ["No lower state came from starting with parallel spins."]}, "run_times": {"relaxation_and_ground_state": ["The learned potential PET-MAD, first guess at the structure, which DFT may not use (9 atoms): 16 s on 4 vCPUs (AMD EPYC).", "r²SCAN single point, 5 runs (9 atoms): from 10 s (192 k-points, light settings) to 20 s (486 k-points) on 4 vCPUs (AMD EPYC), summing to 73 s.", "r²SCAN relaxation (9 atoms, 192 k-points, 4 steps): 21 s on 4 vCPUs (AMD EPYC).", "r²SCAN single point with band energies (9 atoms, 294 k-points, bands at 126 k-points): 13 s on 16 vCPUs (AMD EPYC).", "r²SCAN single point with density of states (9 atoms, 128 k-points, 1,024-point k-mesh for the density of states): 24 s on 4 vCPUs (AMD EPYC).", "r²SCAN+SOC single point with density of states (9 atoms, 128 k-points, 1,024-point k-mesh for the density of states): 25 s on 16 vCPUs (AMD EPYC).", "Together these used 19 vCPU-minutes."]}}